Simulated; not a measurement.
{"formula": "LiSr2Co2N3", "space_group": "C2/c", "property": "band gap", "method": {"name": "HSE06, without phonons or spin–orbit coupling", "program": "dft", "known_error": "In our tests on 44 magnetic insulators of 3d metals, HSE06 missed the measured gap, mostly an edge of absorption, by 0.7 eV on average, and was usually too wide."}, "notes": ["HSE06's band edges were sought on its k-mesh, at points where the ground state's bands lie at or near their edges, and where its own levels pointed to a narrower gap. So a place that symmetry doesn't fix is usually taken from those bands, and is only rough.", "HSE06 can open a false gap in a magnetic chalcogenide, pnictide or intermetallic compound of V, Cr, Fe, Co or Ni that is really a metal, or make a real gap far too wide: in one of our tests three times the measured one.", "Coordinates of k are in the reciprocal axes of the conventional cell.", "The remaining notes are on the crystal's structure and ground state.", "r²SCAN can choose the wrong magnetic order, or give one to a crystal that really has none."], "values": {"band_gap_eV": 1.91, "gap_type": "indirect", "valence_top_at": "Γ", "conduction_bottom_at": "near k = (0.33, 0, −0.33)", "least_direct_gap_eV": 2.01, "least_direct_gap_at": "near k = (0.44, 0, −0.5)"}, "structure": {"cell": {"a": 6.429, "b": 11.218, "c": 6.564, "beta": 93.79}, "sites": [["Li", "4e", 0, 0.1841, 0.25], ["Sr", "8f", 0.2471, 0.0673, 0.9025], ["Co", "8f", 0.1288, 0.2895, 0.6106], ["N", "4e", 0, 0.5931, 0.25], ["N", "8f", 0.1336, 0.1368, 0.5183]], "relaxed_in": "r²SCAN", "starting_structure": "a guess, made by putting other elements into another crystal's structure, and relaxing or resizing it with learned potentials"}, "ground_state": {"method": "r²SCAN", "program": "dft", "energy_above_hull_meV_per_atom": 0, "band_gap_eV": 0.72, "magnetic_order": "antiferromagnetic"}, "run_times": {"this_property": ["HSE06 single point with band energies (16 atoms, 36 k-points, bands at 6 k-points, spin-polarised): 2.2 min on 16 vCPUs (Intel Xeon)."]}}